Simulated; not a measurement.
{"formula": "Pd6In2As", "space_group": "P-62m", "property": "relaxed structure and formation energy", "method": {"name": "r²SCAN", "program": "dft", "known_error": "On alloys and other crystals with few anions or none in our tests, it missed measured formation enthalpies by 0.05 eV per atom and volumes by 1.5% on average. Its competing phases and elements may have used any of our builds. Put on one zero, their energies agreed within 0.13 meV per atom in nine of ten, but about one magnetic run in fifty ended in another state."}, "notes": ["A learned potential took the relaxation's first steps, and DFT finished it. No distortion of lower symmetry was looked for, except any that an order of spins or orbitals brings, so the crystal may be unstable against one.", "The hull is built from a list of measured and predicted phases of these elements, in the same method. Most of those were relaxed by a learned potential and then loosely by DFT, which in a few left the potential's cell as it was.", "In our tests the cohesive energies of 22 transition metals missed by 0.4 eV per atom on average, and a compound carries its elements' errors in proportion.", "The states at the Fermi level are averaged over about 0.1 eV.", "A label such as Pd1 counts that element's sites, in the structure's order.", "Our list of phases has no other structure of this formula, so none was compared."], "values": {"formation_energy_eV_per_atom": -0.497, "energy_above_hull_meV_per_atom": 45, "cohesive_energy_eV_per_atom": 4.08, "band_gap_eV": 0.0, "states_at_fermi_level_per_eV_per_atom": 0.34, "unenhanced_sommerfeld_coefficient_mJ_per_K2_per_mol_of_atoms": 0.8, "density_g_per_cm3": 10.56, "volume_Å3_per_atom": 16.47, "magnetic_order": "none", "dimensions_of_bonding": 3, "is_polar": false, "nearest_neighbours_Å": {"Pd–As": 2.48, "Pd–In": 2.68}, "neighbours": {"Pd1": "2 As at 2.48 Å, 2 In at 2.68 Å and 8 Pd (4 at 2.95, 2 at 3.06 and 2 at 3.11 Å)", "Pd2": "1 As at 2.74 Å, 4 In at 2.78 Å and 6 Pd (4 at 2.95 and 2 at 3.06 Å)", "In": "9 Pd (3 at 2.68 and 6 at 2.78 Å)", "As": "9 Pd (6 at 2.48 and 3 at 2.74 Å)"}, "shortest_distances_of_other_pairs_Å": {"In–In": 3.42}, "lowest_mixture_of_other_formulas": [{"formula": "Pd5InAs", "space_group": "P4/mmm", "share_of_atoms": 0.665, "formation_energy_eV_per_atom": -0.528, "structure_is_from": "the Materials Project"}, {"formula": "Pd13In9", "space_group": "P-3m1", "share_of_atoms": 0.311, "formation_energy_eV_per_atom": -0.588, "structure_is_by_analogy": true}, {"formula": "PdAs2", "space_group": "Pa-3", "share_of_atoms": 0.024, "formation_energy_eV_per_atom": -0.345, "structure_is_from": "the Materials Project"}], "energy_above_that_mixture_meV_per_atom": 45}, "structure": {"cell": {"a": 7.076, "c": 3.419}, "sites": [["Pd", "3f", 0.254, 0, 0], ["Pd", "3g", 0.6129, 0, 0.5], ["In", "2c", "1/3", "2/3", 0], ["As", "1b", 0, 0, 0.5]], "relaxed_in": "r²SCAN", "before_relaxation": {"source": "a calculated one from the Alexandria database", "space_group": "P-62m", "cell": {"a": 7.096, "c": 3.501}, "sites": [["Pd", "3f", 0.2531, 0, 0], ["Pd", "3g", 0.6147, 0, 0.5], ["In", "2c", "1/3", "2/3", 0], ["As", "1b", 0, 0, 0.5]]}}, "notes_on_the_results": {"notes": ["The formation energy is relative to fcc Pd (ferromagnetic in r²SCAN, unlike the real metal; the moments lower that metal by about 10 meV per Pd atom), tetragonal In and black As (not its usual form).", "The relaxed crystal is itself among the listed phases, one from Alexandria.", "No lower state came from starting with parallel spins."]}, "run_times": {"relaxation_and_ground_state": ["The learned potential PET-MAD, first guess at the structure, which DFT may not use (9 atoms): 10 s on 4 vCPUs (AMD EPYC).", "r²SCAN single point, 5 runs (9 atoms): from 11 s (275 k-points, light settings) to 23 s (735 k-points) on 4 vCPUs (AMD EPYC), summing to 87 s.", "r²SCAN relaxation (9 atoms, 275 k-points, 5 steps): 23 s on 4 vCPUs (AMD EPYC).", "r²SCAN relaxation (9 atoms, 735 k-points, 5 steps): 18 s on 16 vCPUs (AMD EPYC).", "r²SCAN single point with band energies (9 atoms, 432 k-points, bands at 158 k-points): 17 s on 16 vCPUs (AMD EPYC).", "Together these used 17 vCPU-minutes."]}}